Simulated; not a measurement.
{"formula": "ZnMoO4", "space_group": "C2/c", "property": "orbital make-up of the electronic states", "method": {"name": "r²SCAN+rVV10, with Löwdin's projections of the states", "program": "our DFT code", "known_error": "In our tests on 61 crystals, our DFT code and VASP agreed within 0.05 eV on a centre and 1 point on a share nine times in ten, but another choice of orbitals often changes a share by 10 to 60% of itself, and typically moves a centre by 0.1 eV, or by 0.3 for an early metal's d and 0.7 for a metal's p."}, "notes": ["Our DFT code projects the states on free atoms' orbitals, made orthogonal by Löwdin's method, and our own script averages over energy, so counts and shares are approximate.", "A shell's centre is the mean energy of the middle 80% of its filled states, over all its element's atoms, and its marks are the means around their 10% and 90% points. Its count includes its share of the bonds, so a formally empty shell has one too.", "What a shell has below the lowest energy that is counted, as in the 2s bands of N, O and F, is left out, so its count can be short.", "In our tests against measurement (in arXiv:1505.05245 and arXiv:2007.11150), r²SCAN put the d states of Zn and Cd 1.6 to 3.2 eV too high.", "Energies are from the valence-band top, and states are counted down to −12 eV, or −17 for Zn 3d. A shell may have gaps between its marks, so its centre is a mean and needn't be a level. Weight in a distant band can pull a mark far out, and the centre too.", "The shares of the highest filled and the lowest empty state are means over any states that are degenerate with them. Those within 0.3 eV can differ, since a flatter band nearby can outweigh that state.", "The rest of the states lies in shells that aren't named, such as most elements' outer s, or in no orbital, as between the atoms. Most metals' empty p shells aren't projected on, so their neighbours' counts and shares take in part of that weight.", "The remaining notes are on the crystal's structure and ground state.", "The gap in r²SCAN+rVV10 is typically 20 to 30% too narrow, by our tests."], "caution": "The crystal's structure or ground state is in some doubt; see the notes after the results.", "values": {"filled_shells": {"Zn 3d": {"electrons_per_atom": 9.9, "centre_eV": -4.2, "lower_mark_eV": -5.4, "upper_mark_eV": -2.0}, "Mo 4d": {"electrons_per_atom": 3.3, "centre_eV": -4.16, "lower_mark_eV": -5.8, "upper_mark_eV": -2.1}, "O 2p": {"electrons_per_atom": 4.9, "centre_eV": -2.56, "lower_mark_eV": -5.4, "upper_mark_eV": -0.5}}, "shares_within_0.3_eV_of_the_valence_band_top_percent": {"O 2p": 85, "Zn 3d": 12, "Mo 4d": 1, "the rest": 2}, "shares_within_0.3_eV_of_the_conduction_band_bottom_percent": {"Mo 4d": 59, "O 2p": 27, "the rest": 13}, "shares_of_the_highest_filled_state_percent": {"O 2p": 83, "Zn 3d": 15, "the rest": 2}, "shares_of_the_lowest_empty_state_percent": {"Mo 4d": 57, "O 2p": 29, "the rest": 13}}, "structure": {"cell": {"a": 6.372, "b": 12.316, "c": 4.742, "beta": 131.13}, "sites": [["Zn", "4e", 0, 0.1084, 0.25], ["Mo", "4e", 0, 0.5959, 0.25], ["O", "8f", 0.2309, 0.4558, 0.2437], ["O", "8f", 0.2248, 0.3205, 0.7548]], "relaxed_in": "r²SCAN+rVV10", "starting_structure": "a calculated one from the Alexandria database"}, "ground_state": {"method": "r²SCAN+rVV10", "program": "our DFT code", "energy_above_hull_meV_per_atom": 49, "magnetic_order": "none"}, "notes_on_the_results": {"notes": ["The remaining notes are on the crystal's structure and ground state.", "The crystal lies 49 meV per atom above another structure of this formula, one from the Materials Project in space group P2/c.", "Another structure of this formula, a measured one (COD 1528282) in space group P-1, lies 12 meV per atom below the crystal."]}, "run_times": {"this_property": ["Our DFT code, r²SCAN+rVV10 single point with density of states (12 atoms, 6×6×6 k-mesh, 13×13×13 k-mesh for the density of states): 23 s on 16 vCPUs (AMD EPYC)."]}}